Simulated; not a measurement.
{"formula": "NaGaCl2F2", "space_group": "Cmcm", "property": "spin–orbit splittings at the band edges", "method": {"name": "r²SCAN with spin–orbit coupling", "program": "dft", "known_error": "In our tests on 11 semiconductors with no atom heavier than tellurium, r²SCAN's split-off energies were typically 5% under the measured ones (in Carrier and Wei, arXiv:cond-mat/0403409), while its gaps are usually too narrow, and its spin splittings have had only one test against measurement (Sakano et al., arXiv:1205.3005)."}, "notes": ["The bands, and so the gap, were made self-consistent with spin–orbit coupling, with no atom moved.", "The crystal has an inversion, which with time reversal keeps every level twofold, so no band's spins are split.", "The remaining notes are on the crystal's structure and ground state.", "The gap of a halide in r²SCAN is typically 25 to 35% too narrow, by our tests."], "values": {"r²SCAN_gap_without_the_coupling_eV": 4.75, "r²SCAN_gap_with_the_coupling_eV": 4.75, "valence_top_at": "Γ", "conduction_bottom_at": "Γ", "valence_spin_splitting_meV": 0, "valence_spin_splitting_coefficient_α_eV_Å": 0, "conduction_spin_splitting_meV": 0, "conduction_spin_splitting_coefficient_α_eV_Å": 0}, "structure": {"cell": {"a": 9.17, "b": 7.198, "c": 7.177}, "sites": [["Na", "4c", 0, 0.1098, 0.25], ["Ga", "4c", 0, 0.6504, 0.25], ["Cl", "8g", 0.1904, 0.4739, 0.25], ["F", "8f", 0, 0.1845, 0.5623]], "relaxed_in": "r²SCAN", "starting_structure": "a calculated one, made by putting other elements into a structure from the Materials Project or the Crystallography Open Database and relaxing it with the learned potential PET-OMat"}, "ground_state": {"method": "r²SCAN", "program": "dft", "energy_above_hull_meV_per_atom": 41, "magnetic_order": "none"}, "notes_on_the_results": {"notes": ["Without the coupling, neither edge is a threefold level that lies clear of the other bands, so no split-off energy is given."]}, "run_times": {"this_property": ["r²SCAN+SOC single point with band energies (12 atoms, 48 k-points, with a search for the band edges over many further k-points): 17 s on 16 vCPUs (Intel Xeon)."]}}